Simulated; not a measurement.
{"formula": "Cs4ThO4", "space_group": "C2/m", "property": "orbital make-up of the electronic states", "method": {"name": "r²SCAN+rVV10, with Löwdin's projections of the states", "program": "our DFT code", "known_error": "In our tests on 61 crystals, our DFT code and VASP agreed within 0.05 eV on a centre and 1 point on a share nine times in ten, but another choice of orbitals often changes a share by 10 to 60% of itself, and typically moves a centre by 0.1 eV, or by 0.3 for an early metal's d and 0.7 for a metal's p."}, "notes": ["Our DFT code projects the states on free atoms' orbitals, made orthogonal by Löwdin's method, and our own script averages over energy, so counts and shares are approximate.", "A shell's centre is the mean energy of the middle 80% of its filled states, over all its element's atoms, and its marks are the means around their 10% and 90% points. Its count includes its share of the bonds, so a formally empty shell has one too.", "What a shell has below the lowest energy that is counted, as in the 2s bands of N, O and F, is left out, so its count can be short.", "Energies are from the valence-band top, and states are counted down to −12 eV, or −17 for Cs 5p. A shell may have gaps between its marks, so its centre is a mean and needn't be a level. Weight in a distant band can pull a mark far out, and the centre too.", "The shares of the highest filled and the lowest empty state are means over any states that are degenerate with them. Those within 0.3 eV can differ, since a flatter band nearby can outweigh that state.", "In reality the 5f states of Th are much changed by spin–orbit coupling and by correlation, which are left out, so their figures are only a rough guide.", "The empty d shell of Cs isn't projected on, so the other atoms' shares take in part of that weight.", "The d shell of Th is wide enough to take in part of the neighbours' states, so its weight in the filled states can be too high.", "The f shell of Th is empty in the free atom, so its count is mixed in from other states, and its weight in the filled states depends much on the projection.", "These states are calculated without spin–orbit coupling, which would split Cs 5p, Th 5f and Th 6d.", "The remaining notes are on the crystal's structure and ground state.", "The gap in r²SCAN+rVV10 is typically 20 to 30% too narrow, by our tests.", "With spin–orbit coupling a gap in r²SCAN+rVV10 is usually too narrow, so it needn't be nearer the real one than the gap without."], "caution": "Some of these results are doubtful; see the notes after them.", "values": {"filled_shells": {"Cs 5p": {"electrons_per_atom": 5.9, "centre_eV": -8.32, "lower_mark_eV": -9.2, "upper_mark_eV": -7.7}, "Th 6d": {"electrons_per_atom": 1.5, "centre_eV": -1.74, "lower_mark_eV": -4.3, "upper_mark_eV": -1.0}, "Th 5f": {"electrons_per_atom": 0.7, "centre_eV": -0.82, "lower_mark_eV": -1.8, "upper_mark_eV": -0.3}, "O 2p": {"electrons_per_atom": 5.0, "centre_eV": -1.08, "lower_mark_eV": -2.1, "upper_mark_eV": -0.4}}, "shares_within_0.3_eV_of_the_valence_band_top_percent": {"O 2p": 83, "Th 5f": 5, "the rest": 12}, "shares_within_0.3_eV_of_the_conduction_band_bottom_percent": {"O 2p": 5, "the rest": 94}, "shares_of_the_highest_filled_state_percent": {"O 2p": 84, "Th 5f": 4, "the rest": 13}, "shares_of_the_lowest_empty_state_percent": {"O 2p": 4, "the rest": 96}}, "structure": {"cell": {"a": 13.666, "b": 3.805, "c": 9.997, "beta": 120.59}, "sites": [["Cs", "4i", 0.2028, 0, 0.8019], ["Cs", "4i", 0.3978, 0, 0.6053], ["Th", "2a", 0, 0, 0], ["O", "4i", 0.1553, 0, 0.2449], ["O", "4i", 0.4262, 0, 0.0684]], "relaxed_in": "r²SCAN+rVV10", "starting_structure": "a calculated one from the Alexandria database"}, "ground_state": {"method": "r²SCAN+rVV10", "program": "our DFT code", "energy_above_hull_meV_per_atom": 0, "magnetic_order": "none"}, "notes_on_the_results": {"notes": ["The highest energy at which Cs 5p holds most of the states is −7.40 eV, and the next band begins 4.85 eV above that.", "The rest of the states lies in shells that aren't named, such as most elements' outer s, or in no orbital, as between the atoms. At the conduction-band bottom it is so large that the named shells are a poor description. Most metals' empty p shells aren't projected on, so their neighbours' counts and shares take in part of that weight.", "The remaining notes are on the crystal's structure and ground state.", "The crystal's strongest bonds, judged by their lengths, formed layers before its relaxation, and now form a three-dimensional network."]}, "run_times": {"this_property": ["Our DFT code, r²SCAN+rVV10 single point with density of states (9 atoms, 7×7×7 k-mesh, 16×16×16 k-mesh for the density of states): 93 s on 16 vCPUs (Intel Xeon)."]}}